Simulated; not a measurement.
{"formula": "TiV2", "space_group": "I4/mmm", "property": "plasma frequency and Fermi velocity", "method": {"name": "r²SCAN", "program": "The DFT code and BoltzTraP2 26.3.1", "known_error": "In our tests on 28 metals, its plasma frequencies missed the measured ones by 13% in the median and were mostly too high, most of all in the magnets Fe and FeSn, at 1.7 and 2.6 times the measured."}, "notes": ["BoltzTraP2 interpolated the bands from 963 irreducible k-points. The sums over the Fermi surface are at 300 K, without spin–orbit coupling, averaged over magnetic domains. The plasma frequency is Drude's, unscreened. All electrons are taken to have one mean free path λ, which isn't calculated. Correlations that make electrons heavier are left out.", "These are the figures of the magnetic order that is given, and can change much with that order.", "The remaining notes are on the crystal's structure and ground state.", "r²SCAN can give a metal moments that are too large, or that the real one lacks, and can choose the wrong order.", "r²SCAN's large moments on V made several metals' volumes over 5% too large in our tests."], "caution": "The crystal's structure or ground state is in some doubt; see the notes after the results.", "structure": {"cell": {"a": 3.118, "c": 9.501}, "sites": [["Ti", "2a", 0, 0, 0], ["V", "4e", 0, 0, 0.3306]], "relaxed_in": "r²SCAN", "starting_structure": "a calculated one from the Alexandria database"}, "values": {"plasma_frequency_eV": 3.8, "rms_fermi_velocity_1e5_m_per_s": 2.89, "resistivity_times_mean_free_path_1e-16_ohm_m2": 10.8, "lowest_plasma_frequency_eV": 3.29, "highest_plasma_frequency_eV": 4.03, "resistivity_times_mean_free_path_along_best_axis_1e-16_ohm_m2": 9.53, "resistivity_times_mean_free_path_along_worst_axis_1e-16_ohm_m2": 14.7}, "ground_state": {"method": "r²SCAN", "program": "dft", "energy_above_hull_meV_per_atom": 0, "magnetic_order": "antiferromagnetic"}, "notes_on_the_results": {"notes": ["The plasma frequency is 4.03 eV in the ab plane and 3.29 along c, with a root mean square of 3.80. On their own k-mesh, these sums have 1.02 states per eV and atom at the Fermi level.", "The resistivity times λ is 9.53 × 10⁻¹⁶ Ω m² in the ab plane and 14.7 along c, with a harmonic mean of 10.8.", "The remaining notes are on the crystal's structure and ground state.", "In its magnetic order, a distortion strains the crystal by up to 1.7%, which is averaged out in the structure that is given."]}, "run_times": {"this_property": ["r²SCAN single point with band energies, 5 runs (6 atoms, 972 k-points, spin-polarised): from 13 s (bands at 150 k-points) to 27 s (bands at 963 k-points) on 16 vCPUs (AMD EPYC), summing to 91 s.", "BoltzTraP2, band interpolation and Boltzmann transport, 3 runs (6 atoms, 16 bands): from 5 s (150 irreducible k-points) to 8 s (963 irreducible k-points) on 4 vCPUs (AMD EPYC), summing to 19 s.", "Together these used 26 vCPU-minutes."]}}